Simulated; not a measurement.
{"formula": "MgMoRh6", "space_group": "P4/mmm", "property": "electric field gradients and quadrupole couplings", "method": {"name": "r²SCAN", "program": "dft", "known_error": "In our tests on 74 crystals, 83 quadrupole couplings of various elements lay typically 10% from the measured ones, and within 25% four times in five, though small ones can be far off."}, "notes": ["The gradients are for atoms at rest. Vzz is the tensor's principal value of largest size. A coupling is the size of eQVzz/h, for the isotope's tabulated quadrupole moment Q (Stone, IAEA, INDC(NDS)-0833, 2021). A site's number counts its element's sites in the structure's order."], "caution": "Some of these results are doubtful; see the notes after them.", "values": {"sites": {"Mg": {"Vzz_1e21_V_per_m2": 0.44, "asymmetry": 0.0, "Vzz_axis": "along c", "isotope": "25Mg", "quadrupole_coupling_size_MHz": 2.11, "highest_NQR_line_MHz": 0.632}, "Mo": {"Vzz_1e21_V_per_m2": -0.28, "asymmetry": 0.0, "isotope": "95Mo", "quadrupole_coupling_size_MHz": 0.148, "highest_NQR_line_MHz": 0.044}, "Rh1": {"Vzz_1e21_V_per_m2": -1.88, "asymmetry": 0.0}, "Rh2": {"Vzz_1e21_V_per_m2": -3.62, "asymmetry": 0.0}, "Rh3": {"Vzz_1e21_V_per_m2": -2.78, "asymmetry": 0.84}}}, "structure": {"cell": {"a": 3.842, "c": 7.664}, "sites": [["Mg", "1a", 0, 0, 0], ["Mo", "1b", 0, 0, 0.5], ["Rh", "1c", 0.5, 0.5, 0], ["Rh", "1d", 0.5, 0.5, 0.5], ["Rh", "4i", 0, 0.5, 0.2579]], "relaxed_in": "r²SCAN", "starting_structure": "a calculated one from the Alexandria database"}, "ground_state": {"method": "r²SCAN", "program": "dft", "energy_above_hull_meV_per_atom": 24, "magnetic_order": "none"}, "notes_on_the_results": {"notes": ["At Mo, Rh1, Rh2 and Rh3, a coarser mesh of k-points may change the gradient by up to a quarter, or by 0.04 × 10²¹ V/m² where it is small.", "Where the asymmetry is near 1, Vzz's sign and axis say little.", "The remaining notes are on the crystal's structure and ground state.", "The crystal lies 24 meV per atom above another structure of this formula, one built by analogy with a form of ScMoRh₆, in space group P4/mmm too but with its atoms arranged differently."]}, "run_times": {"this_property": ["r²SCAN single point with electric field gradients (8 atoms, 3,388 k-points): 16 s on 16 vCPUs (AMD EPYC).", "r²SCAN single point with electric field gradients (8 atoms, 1,620 k-points): 31 s on 4 vCPUs (Intel Xeon).", "Together these used 6.3 vCPU-minutes."]}}